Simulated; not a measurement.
{"formula": "AcInSn2Br8", "space_group": "P-1", "property": "electric field gradients and quadrupole couplings", "method": {"name": "r²SCAN+rVV10", "program": "dft", "known_error": "In our tests on 74 crystals, 83 quadrupole couplings of various elements lay typically 10% from the measured ones, and within 25% four times in five, though small ones can be far off."}, "notes": ["The gradients are for atoms at rest. Vzz is the tensor's principal value of largest size. A coupling is the size of eQVzz/h, for the isotope's tabulated quadrupole moment Q (Stone, IAEA, INDC(NDS)-0833, 2021). A site's number counts its element's sites in the structure's order.", "Spin–orbit coupling is left out, which can move the gradients at and beside In and Sn. In our tests it moved some heavy elements' by next to nothing, and Bi's in Bi₂Se₃ by over half.", "We haven't compared a gradient at Ac with measurement, so the known error doesn't cover it.", "The remaining notes are on the crystal's structure and ground state.", "The gap of a halide in r²SCAN+rVV10 is typically 25 to 35% too narrow, by our tests."], "caution": "Some of these results are doubtful; see the notes after them.", "values": {"sites": {"In": {"Vzz_1e21_V_per_m2": -2.98, "asymmetry": 0.5, "isotope": "115In", "quadrupole_coupling_size_MHz": 55.6, "highest_NQR_line_MHz": 9.08}, "Ac": {"Vzz_1e21_V_per_m2": -8.99, "asymmetry": 0.18}, "Sn": {"Vzz_1e21_V_per_m2": -10.2, "asymmetry": 0.15}, "Br1": {"Vzz_1e21_V_per_m2": 13.7, "asymmetry": 0.86, "Vzz_axis": "towards a neighbouring Sn", "isotope": "79Br", "quadrupole_coupling_size_MHz": 102, "highest_NQR_line_MHz": 57.1}, "Br2": {"Vzz_1e21_V_per_m2": 12.9, "asymmetry": 0.81, "Vzz_axis": "towards a neighbouring Sn", "isotope": "79Br", "quadrupole_coupling_size_MHz": 96.0, "highest_NQR_line_MHz": 53.1}, "Br3": {"Vzz_1e21_V_per_m2": 16.7, "asymmetry": 0.73, "Vzz_axis": "towards a neighbouring Sn", "isotope": "79Br", "quadrupole_coupling_size_MHz": 125, "highest_NQR_line_MHz": 67.5}, "Br4": {"Vzz_1e21_V_per_m2": 23.7, "asymmetry": 0.49, "Vzz_axis": "towards a neighbouring Sn", "isotope": "79Br", "quadrupole_coupling_size_MHz": 177, "highest_NQR_line_MHz": 91.9}}}, "structure": {"cell": {"a": 6.578, "b": 7.145, "c": 9.505, "alpha": 86.04, "beta": 85.03, "gamma": 89.89}, "sites": [["In", "1a", 0, 0, 0], ["Ac", "1b", 0, 0, 0.5], ["Sn", "2i", 0.5202, 0.5053, 0.2366], ["Br", "2i", 0.2471, 0.8346, 0.2554], ["Br", "2i", 0.2727, 0.8638, 0.7276], ["Br", "2i", 0.2562, 0.3594, 0.4742], ["Br", "2i", 0.2585, 0.366, 0.0648]], "relaxed_in": "r²SCAN+rVV10", "starting_structure": "a calculated one from the Alexandria database"}, "ground_state": {"method": "r²SCAN+rVV10", "program": "dft", "energy_above_hull_meV_per_atom": 100, "magnetic_order": "none"}, "notes_on_the_results": {"notes": ["By Löwdin's projections, Br1's p orbital along the axis of Vzz holds 1.69 electrons, and the two across it 1.83 each on average; Br3's p orbital along the axis of Vzz holds 1.67 electrons, and the two across it 1.84 each on average; Br4's p orbital along the axis of Vzz holds 1.61 electrons, and the two across it 1.87 each on average. These counts move charge from anions to cations, so they compare only between sites with like neighbours, and to about 0.03 electron. In our tests such counts followed large changes of a gradient, but not always those of about 10%.", "Where the asymmetry is near 1, Vzz's sign and axis say little."]}, "run_times": {"this_property": ["r²SCAN+rVV10 single point with electric field gradients (12 atoms, 90 k-points): 18 s on 16 vCPUs (Intel Xeon).", "r²SCAN+rVV10 single point (12 atoms, 90 k-points): 31 s on 16 vCPUs (Intel Xeon).", "Together these used 13 vCPU-minutes."]}}